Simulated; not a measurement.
{"formula": "BaCe(PO4)2", "space_group": "C2/c", "property": "spin–orbit splittings at the band edges", "method": {"name": "r²SCAN with spin–orbit coupling", "program": "dft", "known_error": "In our tests on 11 semiconductors with no atom heavier than tellurium, r²SCAN's split-off energies were typically 5% under the measured ones (in Carrier and Wei, arXiv:cond-mat/0403409), while its gaps are usually too narrow, and its spin splittings have had only one test against measurement (Sakano et al., arXiv:1205.3005)."}, "notes": ["The bands, and so the gap, were made self-consistent with spin–orbit coupling, with no atom moved.", "The crystal has an inversion, which with time reversal keeps every level twofold, so no band's spins are split.", "Coordinates of k are in the reciprocal axes of the conventional cell.", "The remaining notes are on the crystal's structure and ground state.", "The gap in r²SCAN is typically 20 to 30% too narrow, by our tests."], "values": {"r²SCAN_gap_without_the_coupling_eV": 1.74, "r²SCAN_gap_with_the_coupling_eV": 1.62, "valence_top_at": "Γ", "conduction_bottom_at": "zone-boundary point k = (1, 0, 0)", "valence_spin_splitting_meV": 0, "valence_spin_splitting_coefficient_α_eV_Å": 0, "conduction_spin_splitting_meV": 0, "conduction_spin_splitting_coefficient_α_eV_Å": 0}, "structure": {"cell": {"a": 12.681, "b": 5.389, "c": 9.484, "beta": 102.26}, "sites": [["Ba", "4c", 0.25, 0.25, 0], ["Ce", "4e", 0, 0.175, 0.25], ["P", "8f", 0.0892, 0.2647, 0.6098], ["O", "8f", 0.0294, 0.1845, 0.9093], ["O", "8f", 0.108, 0.479, 0.1816], ["O", "8f", 0.1238, 0.2803, 0.4637], ["O", "8f", 0.1533, 0.0582, 0.7044]], "relaxed_in": "r²SCAN", "starting_structure": "a guess, made by putting other elements into another crystal's structure, and relaxing or resizing it with learned potentials"}, "ground_state": {"method": "r²SCAN", "program": "dft", "energy_above_hull_meV_per_atom": 0, "magnetic_order": "none"}, "notes_on_the_results": {"notes": ["Without the coupling, neither edge is a threefold level that lies clear of the other bands, so no split-off energy is given."]}, "run_times": {"this_property": ["r²SCAN+SOC single point with band energies (24 atoms, 30 k-points, with a search for the band edges over many further k-points): 60 s on 16 vCPUs (Intel Xeon)."]}}